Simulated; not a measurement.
{"formula": "C8H6CdCl2N4", "space_group": "Cmcm", "property": "band gap", "method": {"name": "HSE06, without phonons or spin–orbit coupling, but for the values that name the coupling", "program": "dft", "known_error": "In our tests on 150 semiconductors to which it gave 1 to 4 eV, HSE06 missed the measured gap by 0.3 eV on average, and was up to about 1 eV too narrow in ionic ones."}, "notes": ["Coordinates of k are in the reciprocal axes of the conventional cell."], "structure": {"cell": {"a": 11.688, "b": 11.552, "c": 7.421}, "sites": [["Cd", "4c", 0, 0.0103, 0.25], ["C", "8g", 0.063, 0.4893, 0.25], ["C", "8g", 0.1269, 0.3881, 0.25], ["C", "8g", 0.1262, 0.5929, 0.25], ["C", "8g", 0.2452, 0.3984, 0.25], ["N", "8g", 0.2015, 0, 0.25], ["N", "8g", 0.2394, 0.5982, 0.25], ["H", "8g", 0.0844, 0.6766, 0.25], ["H", "8g", 0.0894, 0.3025, 0.25], ["H", "8g", 0.2003, 0.8229, 0.25], ["Cl", "8f", 0, 0.161, 0.5091]], "relaxed_in": "r²SCAN+rVV10", "starting_structure": "a measured one from the Crystallography Open Database"}, "values": {"band_gap_eV": 3.21, "gap_type": "indirect, but nearly direct", "valence_top_at": "zone-boundary point k = (1, 0, 0)", "conduction_bottom_at": "Γ", "least_direct_gap_eV": 3.24, "least_direct_gap_at": "Γ", "band_gap_with_spin_orbit_eV": 3.21}, "ground_state": {"method": "r²SCAN+rVV10", "program": "dft", "energy_above_hull_meV_per_atom": 308, "band_gap_eV": 2.12, "magnetic_order": "none"}, "notes_on_the_results": {"notes": ["Spin–orbit coupling doesn't change the gap in r²SCAN on this structure, and so is taken not to change HSE06's."]}, "run_times": {"this_property": ["HSE06 single point with band energies (42 atoms, 3×3×3 k-mesh, bands at 5 k-points): 52 s on 16 vCPUs (AMD EPYC).", "r²SCAN single point (42 atoms, 3×3×3 k-mesh): 11 s on 4 vCPUs (AMD EPYC).", "r²SCAN single point (42 atoms, 96 k-points): 16 s on 16 vCPUs (AMD EPYC).", "r²SCAN single point with band energies, 2 runs (42 atoms, 3×3×3 k-mesh): 7 s (bands at 4 k-points) and 14 s (bands at 43 k-points) on 16 vCPUs (AMD EPYC).", "r²SCAN+SOC single point with band energies (42 atoms, 3×3×3 k-mesh, with a search for the band edges over many further k-points): 66 s on 16 vCPUs (AMD EPYC).", "Together these used 42 vCPU-minutes.", "Of these, the runs added for a study of the band edges with spin–orbit coupling (methods run: r²SCAN, r²SCAN+SOC) used 28 vCPU-minutes.", "A calculation may also rest on runs that weren't added for it."]}}